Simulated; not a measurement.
{"formula": "Ba4Ag", "space_group": "Pm-3m", "property": "electric field gradients and quadrupole couplings", "method": {"name": "r²SCAN", "program": "dft", "known_error": "In our tests on 74 crystals, 83 quadrupole couplings of various elements lay typically 10% from the measured ones, and within 25% four times in five, though small ones can be far off."}, "notes": ["The gradients are for atoms at rest. Vzz is the tensor's principal value of largest size. A coupling is the size of eQVzz/h, for the isotope's tabulated quadrupole moment Q (Stone, IAEA, INDC(NDS)-0833, 2021). A site's number counts its element's sites in the structure's order.", "The remaining notes are on the crystal's structure and ground state.", "Another structure of this formula, one from Alexandria in space group I4/m, lies 23 meV per atom below the crystal."], "structure": {"cell": {"a": 6.663}, "sites": [["Ba", "1a", 0, 0, 0], ["Ba", "3c", 0, 0.5, 0.5], ["Ag", "1b", 0.5, 0.5, 0.5]], "relaxed_in": "r²SCAN", "starting_structure": "a calculated one from the Alexandria database"}, "values": {"sites": {"Ba1": {"Vzz_1e21_V_per_m2": 0.0}, "Ba2": {"Vzz_1e21_V_per_m2": -7.37, "asymmetry": 0.0, "Vzz_axis": "along ⟨100⟩ (towards a neighbouring Ag)", "isotope": "137Ba", "quadrupole_coupling_size_MHz": 42.0, "highest_NQR_line_MHz": 21.0}, "Ag": {"Vzz_1e21_V_per_m2": 0.0}}}, "ground_state": {"method": "r²SCAN", "program": "dft", "energy_above_hull_meV_per_atom": 37, "magnetic_order": "none"}, "run_times": {"this_property": ["r²SCAN single point with electric field gradients, 2 runs (5 atoms): 7 s (686 k-points) and 9 s (1,372 k-points) on 4 vCPUs (AMD EPYC)."]}}